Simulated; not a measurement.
{"formula": "K2ScAlO4", "space_group": "I-4", "property": "relaxed structure and formation energy", "method": {"name": "r²SCAN", "program": "dft", "known_error": "On oxides and halides in our tests, it missed measured formation enthalpies by 0.07 eV per atom and volumes by 1% on average. Its competing phases and elements may have used any of our builds. Put on one zero, their energies agreed within 0.13 meV per atom in nine of ten, but about one magnetic run in fifty ended in another state."}, "notes": ["A learned potential took the relaxation's first steps, and DFT finished it. No distortion of lower symmetry was looked for, except any that an order of spins or orbitals brings, so the crystal may be unstable against one.", "The hull is built from a list of measured and predicted phases of these elements, in the same method. Most of those were relaxed by a learned potential and then loosely by DFT, which in a few left the potential's cell as it was.", "In our tests the cohesive energies of 22 transition metals missed by 0.4 eV per atom on average, and a compound carries its elements' errors in proportion.", "A label such as K1 counts that element's sites, in the structure's order.", "The formation energy is relative to bcc K, hcp Sc (ferromagnetic in r²SCAN, unlike the real metal; the moments lower that metal by about 40 meV per Sc atom), fcc Al and O₂ molecules.", "Our list of phases has no other structure of this formula, so none was compared.", "The gap in r²SCAN is typically 20 to 30% too narrow, by our tests."], "values": {"formation_energy_eV_per_atom": -2.851, "energy_above_hull_meV_per_atom": 66, "cohesive_energy_eV_per_atom": 5.44, "band_gap_eV": 4.53, "gap_is_direct": true, "least_direct_gap_eV": 4.53, "density_g_per_cm3": 2.77, "volume_Å3_per_atom": 16.04, "magnetic_order": "none", "dimensions_of_bonding": 3, "is_polar": false, "nearest_neighbours_Å": {"Al–O": 1.77, "Sc–O": 1.97, "K–O": 2.71}, "neighbours": {"K1": "8 O (4 at 2.71 and 4 at 3.41 Å) [4 more O at 3.91 Å]", "K2": "8 O (4 at 2.78 and 4 at 3.40 Å) [4 more O at 3.96 Å]", "Sc": "4 O at 1.97 Å [ScO₄ tetrahedron, angles 106 to 116°]", "Al": "4 O at 1.77 Å [AlO₄ tetrahedron, angles 107 to 114°]", "O": "1 Al at 1.77 Å, 1 Sc at 1.97 Å (Al–O–Sc 136°) and 4 K (2 at 2.71 to 2.78 and 2 at 3.40 to 3.41 Å)"}, "shortest_distances_of_other_pairs_Å": {"K–K": 3.47, "K–Sc": 3.47, "K–Al": 3.47, "Sc–Al": 3.47}, "lowest_mixture_of_other_formulas": [{"formula": "KAlO2", "space_group": "Pbca", "share_of_atoms": 0.5, "formation_energy_eV_per_atom": -2.811, "structure_is_from": "the Materials Project"}, {"formula": "KScO2", "space_group": "R-3m", "share_of_atoms": 0.5, "formation_energy_eV_per_atom": -3.025, "structure_is_from": "the Materials Project"}], "energy_above_that_mixture_meV_per_atom": 66}, "structure": {"cell": {"a": 5.65, "c": 8.038}, "sites": [["K", "2a", 0, 0, 0], ["K", "2c", 0, 0.5, 0.25], ["Sc", "2b", 0, 0, 0.5], ["Al", "2d", 0, 0.5, 0.75], ["O", "8g", 0.1246, 0.2678, 0.6307]], "relaxed_in": "r²SCAN", "before_relaxation": {"source": "a calculated one from the Alexandria database", "space_group": "I-4", "cell": {"a": 5.683, "c": 8.27}, "sites": [["K", "2a", 0, 0, 0], ["K", "2c", 0, 0.5, 0.25], ["Sc", "2b", 0, 0, 0.5], ["Al", "2d", 0, 0.5, 0.75], ["O", "8g", 0.1213, 0.2671, 0.6308]]}}, "notes_on_the_results": {"notes": ["Through its 4 O, Sc shares corners with 4 Al. Through its 4 O, Al shares corners with 4 Sc. That count leaves out K.", "No moments survive from a start with parallel spins.", "The band gap is direct, at Γ."]}, "run_times": {"relaxation_and_ground_state": ["The learned potential PET-MAD, first guess at the structure, which DFT may not use (8 atoms): 8 s on 4 vCPUs (Intel Xeon).", "r²SCAN single point, 2 runs (8 atoms): 13 s (300 k-points) and 14 s (4×4×4 k-mesh, spin-polarised) on 4 vCPUs (Intel Xeon).", "r²SCAN relaxation (8 atoms, 4×4×4 k-mesh, 3 steps): 12 s on 4 vCPUs (Intel Xeon).", "r²SCAN single point with band energies, 2 runs (8 atoms, 4×4×4 k-mesh): 9 s (bands at 3 k-points) and 19 s (bands at 80 k-points) on 4 vCPUs (Intel Xeon).", "Together these used 5.0 vCPU-minutes."]}}